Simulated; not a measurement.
{"formula": "BiGaTeO6", "space_group": "P312", "property": "point defect", "of": {"defect": "Ga on Te's site"}, "method": {"name": "HSE06 supercell at one k-point, with the atoms held where r²SCAN left them after a search in PBEsol, and corrected for its size", "program": "VASP 6.6.1, with our DFT code for the band gap and the permittivities, and pydefect 0.10.1 for the correction", "known_error": "This sort of defect wasn't checked systematically, but donors' levels deeper than 0.1 eV were 0.3 eV from measured ones on average, and anion vacancies' 0.5 eV; it binds localised holes less deeply than our study in r²SCAN, by up to 2 eV in the widest gaps."}, "notes": ["Charges from −1 to −3 were calculated, in a supercell of 72 atoms whose images lie 10.0 Å apart. There, at one mean-value k-point, away from Γ, VASP relaxed nine defect structures with PBEsol, and then, with r²SCAN, the best at each charge that the defect held. A relaxation stops, often at its first step in the second functional, once it is predicted to gain under 4 meV more in the first or 8 meV in the second, and that gain is counted. One that runs out of steps may have up to 50 meV left. The size correction (after Kumagai and Oba) uses a static permittivity of 22 to 29 by axis.", "Only the nearest neighbours are listed, so longer bonds may be left out.", "In such a compound of Bi, HSE06's gap may be too wide as well as too narrow, and the levels' depths err with it.", "The remaining notes are on the crystal's structure and ground state.", "With spin–orbit coupling a gap in r²SCAN is usually too narrow, so it needn't be nearer the real one than the gap without."], "caution": "Some of these results are doubtful; see the notes after them.", "structure": {"cell": {"a": 5.163, "c": 5.01}, "sites": [["Bi", "1a", 0, 0, 0], ["Ga", "1d", "1/3", "2/3", 0.5], ["Te", "1f", "2/3", "1/3", 0.5], ["O", "6l", 0.3741, 0.0073, 0.2854]], "relaxed_in": "r²SCAN", "starting_structure": "a calculated one from the Open Quantum Materials Database"}, "values": {"host_band_gap_eV": 3.58, "stable_charges": null, "transition_levels": [{"charges": "0/-1", "above_valence_band_eV": null, "below_conduction_band_eV": null}, {"charges": "-1/-2", "above_valence_band_eV": null, "below_conduction_band_eV": null}, {"charges": "-2/-3", "above_valence_band_eV": null, "below_conduction_band_eV": null}]}, "ground_state": {"method": "r²SCAN", "program": "our DFT code", "energy_above_hull_meV_per_atom": 0, "magnetic_order": "none"}, "notes_on_the_results": {"notes": ["VASP then ran HSE06 on two of the defect's structures and on the perfect cell, with the atoms held. Those are the states that were stable in r²SCAN or might become so, and the hybrid hasn't tested any other charge. The valence-band top is the perfect cell's highest level, moved by r²SCAN's step from its k-point to the true top, and the gap of 3.6 eV is HSE06's by our DFT code. These values leave out spin–orbit coupling, which narrows the ground state's gap by 0.53 eV.", "The study in r²SCAN has these doubts. A separate search, for the crystal's doping limits, found this defect lower, with a formation energy at the valence-band top of 12.99 eV at a charge of −5. So which charges are stable isn't settled, nor is any level or energy that this undercuts. Whether a charge more positive than −1 is stable isn't known, since that turns on an energy that this method can't give. The hybrid ran only on its structures, so a level beside a charge of −5 isn't settled here either.", "As the Fermi level rises through the gap, the defect's charge seems to go from 0 to −1, then −2, then −3. (0/−1) isn't settled: at a charge of 0, a further hole may well be held like the one before it, but this method can't show by how much. (−1/−2) isn't settled: at a charge of −1, a further hole may well be held like the one before it, but this method can't show by how much. (−2/−3) isn't settled: at a charge of −2, the study in r²SCAN, with self-interaction taken out, traps its hole, and the hybrid binds it less than that study does, and by under 0.6 eV if at all, on a structure from that study. It isn't known whether the defect can turn positive.", "Counting from the valence-band top, the study from r²SCAN's energies, in the same gap, has (0/−1) not settled; (−1/−2) not settled; (−2/−3) at 0.70 eV. That study's energy at a charge of −2 isn't plain r²SCAN's, whose self-interaction tends to spread a carrier. The trapped hole's energy is taken from its orbital, as calculated in the same structure without that carrier. Not all of that study's levels are settled.", "At a charge of −3, it has 6 O at 1.99 Å, where Te had 6 O at 1.93 Å.", "With self-interaction taken out, the study in r²SCAN traps a hole 0.70 eV from the valence-band top, at a charge of −2. Methods can differ by half an eV or more on such a carrier, even on one structure.", "These further numbers aren't settled. A state at a charge of −2 isn't counted, since a carrier is bound less than in r²SCAN with its self-interaction taken out. If it is counted, then by HSE06's own states, at −2 and −3, (−2/−3) lies 0.24 eV above the valence-band top.", "The remaining notes are on the crystal's structure and ground state.", "Without spin–orbit coupling, a wide gap in r²SCAN of an oxide of Bi is typically within about 10% of the measured edge of absorption."]}, "run_times": {"this_property": ["Our DFT code, r²SCAN single point (9 atoms, 96 k-points): 7 s on 4 vCPUs (AMD EPYC).", "Our DFT code, HSE06 single point with band energies (9 atoms, 96 k-points, bands at 3 k-points): 39 s on 16 vCPUs (AMD EPYC).", "Our DFT code, r²SCAN single point with band energies (9 atoms, 6×6×6 k-mesh, bands at 4 k-points): 10 s on 4 vCPUs (AMD EPYC).", "Our DFT code, r²SCAN DFPT Γ-point phonons, permittivity and Born charges with their ground state (9 atoms, 96 k-points, further k-points of its own for the field's response): 17 s on 16 vCPUs (AMD EPYC).", "pydefect, finite-size charge corrections, 17 runs: 2 to 4 s each on 4 vCPUs, summing to 47 s.", "Its runs, timed or not, include those on the perfect crystal, and the semilocal search for the defect's structures."]}}